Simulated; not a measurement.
{"formula": "LaMg2MnH8", "space_group": "P-3m1", "property": "band gap", "method": {"name": "HSE06, without phonons or spin–orbit coupling, but for the values that name the coupling", "program": "dft", "known_error": "In our tests on eight compounds of Cr, Fe, Co or Ni without moments, HSE06's gap was always wider than the measured one, by 0.5 to 2.3 eV, about as much as it lay above plain r²SCAN's."}, "values": {"band_gap_eV": 2.07, "gap_type": "indirect", "valence_top_at": "L", "conduction_bottom_at": "A", "least_direct_gap_eV": 2.4, "least_direct_gap_at": "A", "band_gap_with_spin_orbit_eV": 2.02}, "structure": {"cell": {"a": 4.542, "c": 6.182}, "sites": [["La", "1a", 0, 0, 0], ["Mg", "2d", "1/3", "2/3", 0.3893], ["Mn", "1b", 0, 0, 0.5], ["H", "2d", "1/3", "2/3", 0.0646], ["H", "6i", 0.1642, 0.8358, 0.6572]], "relaxed_in": "r²SCAN", "starting_structure": "a calculated one from the Alexandria database"}, "ground_state": {"method": "r²SCAN", "program": "dft", "energy_above_hull_meV_per_atom": 0, "band_gap_eV": 1.2, "magnetic_order": "none"}, "notes_on_the_results": {"notes": ["The gap with spin–orbit coupling is HSE06's, less the 0.05 eV that the coupling takes from the gap in r²SCAN on this structure."]}, "run_times": {"this_property": ["HSE06 single point with band energies (12 atoms, 144 k-points, bands at 1 k-point): 8 s on 16 vCPUs (AMD EPYC).", "r²SCAN+SOC single point with band energies (12 atoms, 100 k-points, with a search for the band edges over many further k-points): 6 s on 16 vCPUs (AMD EPYC).", "Together these used 3.7 vCPU-minutes.", "Of these, the runs added for a study of the band edges with spin–orbit coupling (methods run: r²SCAN+SOC) used 96 vCPU-seconds.", "A calculation may also rest on runs that weren't added for it."]}}